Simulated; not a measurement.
{"material": "amorphous Mg₀.₈Al₀.₂O₁.₁ on SiGe₃", "family": "amorphous insulators on silicon, germanium and other cubic channels", "design": {"channel": "SiGe3", "host": "Mg", "guest": "Al", "share": 0.2, "nitrogen": 0}, "what": "band alignment of amorphous Mg₀.₈Al₀.₂O₁.₁ and SiGe₃(001), as the mean of 10 stacks", "method": "A stack is periodic, with two abrupt interfaces on SiGe₃(001), and has no native oxide, interlayer, hydrogen or fixed charge. The insulator has just enough extra anions to take the electrons of the faces' cut bonds. The channel is an unstrained, ordered cell of eight atoms, and not a random alloy. The insulator was melted and quenched between the faces by the learned potential PET-MAD, with every mass set to 25 u, under restraints that keep the channel whole, its back bonds free of anions, the anions apart and the film unpolarised. Then r²SCAN relaxed it for up to about eight steps at one k-point, with the channel's inner planes held, and lined up the two sides by the potentials at their atoms. The insulator's edges are medians over 6 cells of the glass alone, which PET-MAD quenched and r²SCAN relaxed. They are from PBE0 with 1/ε∞ of exact exchange, in one snapshot of PET-MAD's zero-point and 300 K vibrations. The channel's edges are HSE06's at r²SCAN's lattice, with the valence edge raised as spin–orbit coupling raises r²SCAN's. The code is our DFT code, but for the channel's lattice and spin–orbit shift and the glass's ε∞, which are VASP's. The optical permittivity is from r²SCAN in VASP.", "check_against_measurements": {"summary": "This method failed its check, against internal photoemission from one group on 12 channels and photoemission from seven groups on silicon. Between channels, a change in the insulator's conduction edge over the channel's valence edge was 0.68 eV off (root mean square), where 0.5 was allowed and predicting no change gives 0.70. A change of insulator was 0.69 eV off for electrons, against 0.64, and 0.87 for holes, against 0.92. Without silica, both were about twice as far off as predicting no change. Against internal photoemission, the conduction edges of insulators other than silica lay 0.5 eV too low on silicon, on average, and 0.5 eV too high on germanium. Barriers for holes were 0.7 eV too high on average, and Al₂O₃'s and HfO₂'s on silicon 0.9 to 2.3 eV too high. Nine of the alloy channels weren't compared, SiGe among them. The channel's gap, which the barrier for electrons subtracts, is unchecked, as are the density, the permittivity and the bonds.", "properties": {}}, "caveats": ["The potential feels no long-range field, and it sets where the ions near the interface end up, and so the interface's dipole. Melting eight pairs again in r²SCAN moved their mean barriers by up to 0.7 eV, and the standard errors leave that out.", "A stack has a gap if r²SCAN gives it over 0.3 eV at its one k-point. The others are averaged in, and the mean is unsound if they are the majority.", "By our own rule, a cell is partly crystallised if its cations' strongest Bragg peak is over half a perfect crystal's. Glassy ones have 0.15 to 0.4 of it, and some lie between.", "The hybrid's gaps of these glasses can miss those of real films by about 2 eV either way. Silica's is 9.9 eV against a measured 8.9 (Afanas'ev and Stesmans, 2000)."], "percent_of_stacks_with_a_gap": 100.0, "channel_gap_ev": 0.817, "values": {"electron_barrier_ev": 1.978, "hole_barrier_ev": 3.273, "insulator_gap_ev": 6.068, "density_g_cm3": 2.866, "optical_permittivity": 2.799}, "standard_errors_of_sampling": {"electron_barrier_ev": 0.087, "hole_barrier_ev": 0.082, "insulator_gap_ev": 0.128, "density_g_cm3": 0.036, "optical_permittivity": 0.017}, "standard_deviation_between_stacks_ev": 0.151, "with_the_glass_edges_from": {"r2scan": {"electron_barrier_ev": 1.249, "hole_barrier_ev": 1.439}, "hse06": {"electron_barrier_ev": 1.416, "hole_barrier_ev": 2.266}, "dielectric_dependent_pbe0_at_rest": {"electron_barrier_ev": 2.061, "hole_barrier_ev": 3.369}}, "partly_crystallised_but_counted_with_the_rest": {"stacks": "0 of 10", "cells_of_the_glass": "0 of 6"}, "definitions": "The barrier for holes is the channel's valence edge less the insulator's, and that for electrons is the insulator's conduction edge less the channel's. By our own rule, the glass's valence edge passes over one filled level for every 20 anions, which in oxides usually puts it 0.2 to 0.7 eV under the highest, and with nitrogen can put it further. Its conduction edge passes over up to as many empty levels that are spread over fewer than ten atoms.", "run_times": ["r²SCAN and HSE06 on the channel's crystal in our DFT code (8 atoms): 227 s on 16 vCPUs (AMD EPYC).", "melt, quench and vibrations of the glass with PET-MAD, 6 runs (126 atoms): 2,616 to 4,400 s each on 4 vCPUs (AMD EPYC).", "r²SCAN relaxation of the glass in our DFT code, 6 runs (126 atoms): 61 to 354 s each on 16 vCPUs (AMD EPYC, Intel Xeon).", "levels of the glass in our DFT code, once with HSE06 and twice with dielectric-dependent PBE0, 6 runs (126 atoms): 252 to 393 s each on 16 vCPUs (AMD EPYC, Intel Xeon).", "melt and quench of the insulator on the channel with PET-MAD, 10 runs (251 atoms): 642 to 1,968 s each on 16 vCPUs (AMD EPYC, Intel Xeon).", "r²SCAN relaxation of the stack in our DFT code, 10 runs (251 atoms): 176 to 563 s each on 16 vCPUs (AMD EPYC, Intel Xeon)."]}